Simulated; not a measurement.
{"formula": "C2H8N10", "space_group": "P2_1/c", "property": "Bader charges", "method": {"name": "r²SCAN+rVV10, with Bader's analysis of the density", "program": "our DFT code", "known_error": "In our tests on over 100 crystals, our DFT code's and VASP's mean charges of an element differed by 0.01 e in the median, and by about 0.3 e at most, in perchlorates, where our DFT code's match a calculation with all the electrons."}, "notes": ["Sites are numbered by element in the order of the structure's list, and are given only where an element's atoms differ by 0.05 e or more.", "A Bader charge is not an oxidation state: in a salt it's usually smaller, and in an alloy it also counts how the atoms share the space.", "Our own script averages the atoms' charges, and gives any maximum of the density on a bond between two like atoms of a non-metal or metalloid to those atoms.", "The remaining notes are on the crystal's structure and ground state.", "In a crystal of molecules, the gap in r²SCAN+rVV10 was typically 35 to 45% narrower than by G₀W₀ in our tests."], "values": {"mean_charges_e": {"C": 1.79, "H": 0.49, "N": -0.75}, "charges_of_unlike_sites_e": {"N1": -1.33, "N2": -1.37, "N3": -1.33, "N4": -1.3, "N5": -0.17, "N6": -0.18, "N7": -1.31, "N8": -0.16, "N9": -0.16, "N10": -0.16}, "mean_basin_volumes_Å3": {"C": 4.3, "H": 2.8, "N": 14.3}}, "structure": {"cell": {"a": 3.486, "b": 20.474, "c": 10.051, "beta": 95.55}, "sites": [["C", "4e", 0.1761, 0.0225, 0.306], ["C", "4e", 0.316, 0.1275, 0.3988], ["H", "4e", 0.0541, 0.149, 0.2115], ["H", "4e", -0.0657, 0.567, 0.7596], ["H", "4e", 0.0706, 0.0422, 0.5746], ["H", "4e", 0.2901, 0.2136, 0.2969], ["H", "4e", 0.2775, -0.006, 0.1193], ["H", "4e", 0.4227, 0.0726, 0.1604], ["H", "4e", 0.5595, 0.1262, 0.5894], ["H", "4e", 0.5381, 0.2039, 0.5167], ["N", "4e", 0.0315, 0.5359, 0.8336], ["N", "4e", 0.2303, 0.064, 0.4079], ["N", "4e", 0.2354, 0.1647, 0.2904], ["N", "4e", 0.2636, 0.0333, 0.1805], ["N", "4e", 0.2694, 0.6447, 0.4692], ["N", "4e", 0.3607, 0.6024, 0.5661], ["N", "4e", 0.4825, 0.1552, 0.5099], ["N", "4e", 0.4546, 0.1967, 0.8644], ["N", "4e", 0.3842, 0.7028, 0.5123], ["N", "4e", 0.5321, 0.6346, 0.6689]], "relaxed_in": "r²SCAN+rVV10", "starting_structure": "a measured one from the Crystallography Open Database"}, "ground_state": {"method": "r²SCAN+rVV10", "program": "our DFT code", "energy_above_hull_meV_per_atom": 122, "magnetic_order": "none"}, "notes_on_the_results": {"notes": ["The basins leave out 3% of the cell, where the density is under 0.001 electrons per bohr³."]}, "run_times": {"this_property": ["Our DFT code, r²SCAN+rVV10 single point with Bader charges (80 atoms, 54 k-points): 74 s on 16 vCPUs (Intel Xeon)."]}}